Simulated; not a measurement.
{"formula": "Na3NiH5", "space_group": "Cmcm", "property": "orbital make-up of the electronic states", "method": {"name": "r²SCAN, with Löwdin's projections of the states", "program": "our DFT code", "known_error": "In our tests on 61 crystals, our DFT code and VASP agreed within 0.05 eV on a centre and 1 point on a share nine times in ten, but another choice of orbitals often changes a share by 10 to 60% of itself, and typically moves a centre by 0.1 eV, or by 0.3 for an early metal's d and 0.7 for a metal's p."}, "notes": ["Our DFT code projects the states on free atoms' orbitals, made orthogonal by Löwdin's method, and our own script averages over energy, so counts and shares are approximate.", "A shell's centre is the mean energy of the middle 80% of its filled states, over all its element's atoms, and its marks are the means around their 10% and 90% points. Its count includes its share of the bonds, so a formally empty shell has one too.", "Energies are from the valence-band top, and states are counted down to −12 eV. A shell may have gaps between its marks, so its centre is a mean and needn't be a level. Weight in a distant band can pull a mark far out, and the centre too.", "The shares of the highest filled and the lowest empty state are means over any states that are degenerate with them. Those within 0.3 eV can differ, since a flatter band nearby can outweigh that state.", "The rest of the states lies in shells that aren't named, such as most elements' outer s, or in no orbital, as between the atoms. Most metals' empty p shells aren't projected on, so their neighbours' counts and shares take in part of that weight."], "structure": {"cell": {"a": 7.536, "b": 6.89, "c": 7.402}, "sites": [["Na", "4c", 0, 0.1723, 0.25], ["Na", "8e", 0.2919, 0, 0], ["Ni", "4c", 0, 0.7472, 0.25], ["H", "4c", 0, 0.5069, 0.25], ["H", "8f", 0, 0.2048, 0.5494], ["H", "8g", 0.2002, 0.7722, 0.25]], "relaxed_in": "r²SCAN", "starting_structure": "a calculated one from the Open Quantum Materials Database"}, "values": {"filled_shells": {"Ni 3d": {"electrons_per_atom": 8.9, "centre_eV": -2.19, "lower_mark_eV": -4.5, "upper_mark_eV": -0.8}, "H 1s": {"electrons_per_atom": 1.4, "centre_eV": -4.32, "lower_mark_eV": -6.9, "upper_mark_eV": -2.3}}, "shares_within_0.3_eV_of_the_valence_band_top_percent": {"Ni 3d": 54, "H 1s": 31, "the rest": 15}, "shares_within_0.3_eV_of_the_conduction_band_bottom_percent": {"Ni 3d": 40, "H 1s": 29, "the rest": 31}, "shares_of_the_highest_filled_state_percent": {"Ni 3d": 59, "H 1s": 32, "the rest": 10}, "shares_of_the_lowest_empty_state_percent": {"Ni 3d": 42, "H 1s": 25, "the rest": 33}}, "ground_state": {"method": "r²SCAN", "program": "our DFT code", "energy_above_hull_meV_per_atom": 9, "magnetic_order": "none"}, "notes_on_the_results": {"notes": ["The remaining notes are on the crystal's structure and ground state.", "At its size, the gap in r²SCAN is typically 20 to 40% too narrow, by our tests, and can be under half the real one."]}, "run_times": {"this_property": ["Our DFT code, r²SCAN single point with density of states (18 atoms, 144 k-points, 968-point k-mesh for the density of states): 17 s on 16 vCPUs (AMD EPYC)."]}}